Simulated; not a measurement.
{"formula": "Ca4Au3In", "space_group": "Pmm2", "property": "relaxed structure and formation energy", "method": {"name": "r²SCAN", "program": "dft", "known_error": "On alloys and other crystals with few anions or none in our tests, it missed measured formation enthalpies by 0.05 eV per atom and volumes by 1.5% on average. Its competing phases and elements may have used any of our builds. Put on one zero, their energies agreed within 0.13 meV per atom in nine of ten, but about one magnetic run in fifty ended in another state."}, "notes": ["A learned potential took the relaxation's first steps, and DFT finished it. No distortion of lower symmetry was looked for, except any that an order of spins or orbitals brings, so the crystal may be unstable against one.", "The values with spin–orbit coupling rest on a further run, with no atom moved. All the others leave it out.", "The hull is built from a list of measured and predicted phases of these elements, in the same method. Most of those were relaxed by a learned potential and then loosely by DFT, which in a few left the potential's cell as it was.", "In our tests the cohesive energies of 22 transition metals missed by 0.4 eV per atom on average, and a compound carries its elements' errors in proportion.", "The states at the Fermi level are averaged over about 0.1 eV.", "A label such as Ca1 counts that element's sites, in the structure's order.", "The formation energy is relative to fcc Ca, fcc Au and tetragonal In.", "Our list of phases has no other structure of this formula, so none was compared."], "structure": {"cell": {"a": 4.035, "b": 4.625, "c": 11.328}, "sites": [["Ca", "1a", 0, 0, 0], ["Ca", "1b", 0, 0.5, 0.3024], ["Ca", "1c", 0.5, 0, 0.5096], ["Ca", "1d", 0.5, 0.5, 0.7809], ["Au", "1a", 0, 0, 0.7259], ["Au", "1b", 0, 0.5, 0.571], ["Au", "1c", 0.5, 0, 0.2291], ["In", "1d", 0.5, 0.5, 0.0764]], "relaxed_in": "r²SCAN", "before_relaxation": {"source": "a guess, made by putting other elements into a known structure and scaling its cell", "space_group": "Pmm2", "cell": {"a": 4.053, "b": 4.615, "c": 11.402}, "sites": [["Ca", "1a", 0, 0, 0], ["Ca", "1b", 0, 0.5, 0.2879], ["Ca", "1c", 0.5, 0, 0.5], ["Ca", "1d", 0.5, 0.5, 0.7829], ["Au", "1a", 0, 0, 0.7245], ["Au", "1b", 0, 0.5, 0.5611], ["Au", "1c", 0.5, 0, 0.2138], ["In", "1d", 0.5, 0.5, 0.0702]]}}, "values": {"formation_energy_eV_per_atom": -0.745, "energy_above_hull_meV_per_atom": 41, "cohesive_energy_eV_per_atom": 3.37, "band_gap_eV": 0.0, "states_at_fermi_level_per_eV_per_atom": 0.59, "unenhanced_sommerfeld_coefficient_mJ_per_K2_per_mol_of_atoms": 1.4, "density_g_per_cm3": 6.8, "volume_Å3_per_atom": 26.42, "magnetic_order": "none", "formation_energy_with_spin_orbit_eV_per_atom": -0.754, "band_gap_with_spin_orbit_eV": 0.0, "states_at_fermi_level_with_spin_orbit_per_eV_per_atom": 0.57, "dimensions_of_bonding": 3, "is_polar": true, "nearest_neighbours_Å": {"Au–In": 2.89, "Au–Au": 2.9, "Ca–Au": 3.04}, "neighbours": {"Ca1": "3 Au (1 at 3.10 and 2 at 3.29 Å), 4 In at 3.19 Å and 8 Ca (4 at 3.95, 2 at 4.03 and 2 at 4.13 Å)", "Ca2": "5 Au (1 at 3.04 and 4 at 3.18 Å), 2 In at 3.26 Å and 4 Ca at 3.86 Å", "Ca3": "7 Au (4 at 3.15, 2 at 3.17 and 1 at 3.18 Å) and 6 Ca (2 at 3.85 and 4 at 3.86 Å)", "Ca4": "6 Au (2 at 3.12 and 4 at 3.13 Å), 1 In at 3.35 Å and 8 Ca (2 at 3.85, 4 at 3.95 and 2 at 4.03 Å)", "Au1 and Au2": "2 Au at 2.90 Å and 7 Ca at 3.04 to 3.17 Å", "Au3": "2 In at 2.89 Å (106° apart) and 7 Ca (5 at 3.18 and 2 at 3.29 Å)", "In": "2 Au at 2.89 Å (106° apart) and 7 Ca (4 at 3.19, 2 at 3.26 and 1 at 3.35 Å)"}, "lowest_mixture_of_other_formulas": [{"formula": "CaAu", "space_group": "P2_1/m", "share_of_atoms": 0.75, "formation_energy_eV_per_atom": -0.853, "structure_is_by_analogy": true}, {"formula": "CaIn", "space_group": "I4/mmm", "share_of_atoms": 0.25, "formation_energy_eV_per_atom": -0.586, "structure_is_from": "the Materials Project"}], "energy_above_that_mixture_meV_per_atom": 41}, "notes_on_the_results": {"notes": ["No lower state came from starting with parallel spins."]}, "run_times": {"relaxation_and_ground_state": ["The learned potential PET-MAD, first guess at the structure, which DFT may not use (8 atoms): 11 s on 4 vCPUs (AMD EPYC).", "r²SCAN single point, 5 runs (8 atoms): from 34 s (40 k-points, spin-polarised) to 69 s (180 k-points, spin-polarised, light settings) on 4 vCPUs (Intel Xeon), summing to 3.7 min.", "r²SCAN relaxation, 2 runs (8 atoms, 5 steps): 21 s (192 k-points) and 26 s (432 k-points) on 16 vCPUs (Intel Xeon).", "r²SCAN single point with band energies (8 atoms, 210 k-points, bands at 197 k-points): 15 s on 16 vCPUs (Intel Xeon).", "r²SCAN single point with density of states (8 atoms, 147 k-points, 1,176-point k-mesh for the density of states): 8 s on 16 vCPUs (AMD EPYC).", "r²SCAN+SOC single point with density of states (8 atoms, 147 k-points, 1,176-point k-mesh for the density of states): 42 s on 16 vCPUs (AMD EPYC).", "Together these used 46 vCPU-minutes."]}}